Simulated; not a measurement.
{"formula": "BaLa2In2S7", "space_group": "Pbam", "property": "Seebeck coefficient against doping and temperature", "of": {"carriers": "electrons"}, "method": {"name": "Boltzmann equation at a constant relaxation time, on r²SCAN's bands with spin–orbit coupling", "program": "The DFT code and BoltzTraP2 26.3.1", "known_error": "In our only tests with gaps over 1 eV in r²SCAN, on three oxides and TiCoSb, whose gaps reach 2.2 eV, it fell short of all 14 measured coefficients, typically by a third. Our checks add no k-points between the lines that a note describes, so a value can occasionally be off by several times what they show, above all where many bands cross near an edge, as in a supercell."}, "notes": ["Each mass is that of one parabolic band with as many electrons and the same conductivity or Seebeck coefficient.", "The values without an axis are for grains of all orientations side by side.", "While one sign of carrier conducts, the coefficient depends on how the relaxation time changes with energy, and not on its length. The second set of values has scattering in proportion to the density of states, which in doped crystals missed measurements by more, nearly always falling short, and sometimes had the wrong sign.", "Doping only moves the Fermi level in the static crystal's bands, which is crude at 10²¹ per cm³. Phonon drag and polarons are left out, and whether the crystal can be so doped or so heated isn't calculated.", "The remaining notes are on the crystal's structure and ground state.", "The gap in r²SCAN is typically 20 to 30% too narrow, by our tests."], "caution": "Some of these results are doubtful; see the notes after them.", "values": {"net_doping_per_cm3": [1e+18, 1e+19, 1e+20, 1e+21], "seebeck_coefficient_microvolt_per_K": {"300 K": [-326, -147, -51, null], "600 K": [-426, -236, -104, null], "900 K": [-497, -305, -149, null]}, "seebeck_coefficient_with_scattering_by_density_of_states_microvolt_per_K": {"300 K": [-277, -103, 0, null], "600 K": [-361, -171, -26, null], "900 K": [-415, -221, -58, null]}, "seebeck_coefficient_by_axis_microvolt_per_K": {"a": {"300 K": [-326, -146, -51, null], "600 K": [-424, -234, -100, null], "900 K": [-491, -297, -137, null]}, "b": {"300 K": [-328, -148, -53, null], "600 K": [-429, -240, -105, null], "900 K": [-500, -308, -150, null]}, "c": {"300 K": [-325, -146, -50, null], "600 K": [-424, -234, -105, null], "900 K": [-499, -307, -156, null]}}, "conductivity_over_relaxation_time_1e18_per_ohm_m_s": {"300 K": [0.099, 0.95, 7.4, null], "600 K": [0.089, 0.86, 7.1, null], "900 K": [0.079, 0.77, 6.6, null]}, "conductivity_over_relaxation_time_by_axis_1e18_per_ohm_m_s": {"a": {"300 K": [0.081, 0.78, 6.0, null], "600 K": [0.072, 0.7, 5.7, null], "900 K": [0.063, 0.62, 5.2, null]}, "b": {"300 K": [0.097, 0.94, 7.8, null], "600 K": [0.089, 0.87, 7.4, null], "900 K": [0.08, 0.79, 6.9, null]}, "c": {"300 K": [0.12, 1.1, 8.5, null], "600 K": [0.1, 1.0, 8.2, null], "900 K": [0.093, 0.91, 7.8, null]}}, "undoped_seebeck_coefficient_microvolt_per_K": {"900 K": -735}, "undoped_seebeck_coefficient_with_scattering_by_density_of_states_microvolt_per_K": {"900 K": -966}, "undoped_seebeck_coefficient_by_axis_microvolt_per_K": {"a": {"900 K": -378}, "b": {"900 K": -939}, "c": {"900 K": -876}}, "undoped_conductivity_over_relaxation_time_1e18_per_ohm_m_s": {"900 K": 9.9e-05}, "undoped_conductivity_over_relaxation_time_by_axis_1e18_per_ohm_m_s": {"a": {"900 K": 9.6e-05}, "b": {"900 K": 9.1e-05}, "c": {"900 K": 0.00011}}, "undoped_carriers_of_each_sign_per_cm3": {"900 K": 1100000000000000.0}, "fermi_level_above_the_conduction_band_bottom_eV": {"300 K": [-0.03, 0.05, 0.24, null], "600 K": [-0.12, 0.01, 0.22, null], "900 K": [-0.24, -0.06, 0.18, null]}, "conductivity_mass_in_electron_masses": {"300 K": [0.29, 0.3, 0.38, null], "600 K": [0.32, 0.33, 0.4, null], "900 K": [0.36, 0.37, 0.42, null]}, "seebeck_mass_in_electron_masses": {"300 K": [0.27, 0.27, 0.37, null], "600 K": [0.29, 0.3, 0.4, null], "900 K": [0.34, 0.35, 0.43, null]}, "highest_power_factor_over_relaxation_time_1e10_W_per_m_K2_s": {"300 K": 2.6, "600 K": 8.9, "900 K": 16}, "doping_at_that_power_factor_per_cm3": {"300 K": 3e+20, "600 K": 3e+20, "900 K": 2e+20}, "seebeck_coefficient_at_that_power_factor_microvolt_per_K": {"300 K": -37, "600 K": -75, "900 K": -108}, "with_a_coefficient_of_at_least_100_microvolt_per_K": {"highest_power_factor_over_relaxation_time_1e10_W_per_m_K2_s": {"300 K": 2.0, "600 K": 7.7}, "doping_at_that_power_factor_per_cm3": {"300 K": 1e+19, "600 K": 1e+20}, "seebeck_coefficient_at_that_power_factor_microvolt_per_K": {"300 K": -136, "600 K": -101}}, "gap_of_these_bands_eV": 1.76}, "structure": {"cell": {"a": 11.678, "b": 12.505, "c": 4.09}, "sites": [["Ba", "2a", 0, 0, 0], ["La", "4g", 0.1195, 0.3551, 0], ["In", "4h", 0.2087, 0.6212, 0.5], ["S", "2d", 0, 0.5, 0.5], ["S", "4g", 0.1402, 0.7141, 0], ["S", "4h", 0.0861, 0.1944, 0.5], ["S", "4h", 0.2136, 0.9373, 0.5]], "relaxed_in": "r²SCAN", "starting_structure": "a calculated one from the Open Quantum Materials Database"}, "ground_state": {"method": "r²SCAN", "program": "dft", "energy_above_hull_meV_per_atom": 0, "magnetic_order": "none"}, "notes_on_the_results": {"notes": ["The bands have a gap of 1.76 eV, against a gap of 1.77 eV without spin–orbit coupling. r²SCAN puts empty f bands too low and filled ones too high, so these results would be unreliable if the narrow f bands of La lay near a band edge, which this calculation doesn't tell.", "The sums count the calculated bands' states within 1.2 eV of the band edges, with BoltzTraP2's limit on the Fermi function's argument (fd._FD_XMAX) set to 60. For the second set, our script finds the mean squared velocity at each energy in bins of 0.005 meV, on up to eight randomly shifted k-meshes.", "BoltzTraP2 interpolated the bands from 245 k-points that symmetry leaves distinct, and misses further points near the edges by about 4 meV. The crystal's lattice planes lie up to 12.5 Å apart, so each k-point near a band edge was put on a line of 12 across the zone, at right angles to those planes. As a check, the sums were repeated with lines of half as many, and with a Fourier series that is smoother from one line to the next, each time with other random shifts. That changes the given tables of Seebeck coefficients and conductivities by 3% or less, with a coefficient's size taken as at least 86 μV/K and at most 500.", "The undoped values hang on the gap, and the coefficient above all on the assumption that electrons and holes have the same relaxation time. At 900 K they hold only for a perfect crystal, since a real one's defects can outnumber so few carriers. At 300 and 600 K so few carriers cross the gap that they aren't given.", "A null Seebeck coefficient at one doping is where the Fermi level would lie over 0.5 eV beyond the gap, which wasn't calculated.", "The highest power factor is sought among the dopings of 10¹⁷ to 10²¹ per cm³ that give the coefficient the carriers' own sign, and leave the Fermi level within 0.5 eV of the gap. At 300 and 600 K its coefficient is under 100 μV/K in size, so the carriers' own conduction of heat would leave a poor thermoelectric."]}, "run_times": {"this_property": ["r²SCAN+SOC single point with band energies, 3 runs (24 atoms, 20 k-points): from 47 s (bands at 21 k-points) to 1.7 min (bands at 24 k-points) on 16 vCPUs (Intel Xeon), summing to 3.9 min.", "r²SCAN+SOC single point with band energies (24 atoms, 20 k-points, bands at 155 k-points): 5.1 min on 16 vCPUs (Intel Xeon).", "BoltzTraP2, band interpolation and Boltzmann transport, 3 runs (24 atoms, 20 bands): from 7 s (245 irreducible k-points) to 11 s (167 irreducible k-points) on 4 vCPUs (AMD EPYC), summing to 27 s.", "Together these used 2.4 vCPU-hours."]}}